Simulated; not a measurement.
{"formula": "MoPd9Ag2", "space_group": "P4/mmm", "property": "Bader charges", "method": {"name": "r²SCAN, with Bader's analysis of the density", "program": "our DFT code", "known_error": "In our tests on over 100 crystals, our DFT code's and VASP's mean charges of an element differed by 0.01 e in the median, and by about 0.3 e at most, in perchlorates, where our DFT code's match a calculation with all the electrons."}, "notes": ["Sites are numbered by element in the order of the structure's list, and are given only where an element's atoms differ by 0.05 e or more.", "A Bader charge is not an oxidation state: in a salt it's usually smaller, and in an alloy it also counts how the atoms share the space.", "Our own script averages the atoms' charges, and gives any maximum of the density on a bond between two like atoms of a non-metal or metalloid to those atoms.", "Electrons between the atoms, as in an electride, count as an atom's unless the density has a maximum there."], "structure": {"cell": {"a": 3.934, "c": 11.832}, "sites": [["Mo", "1a", 0, 0, 0], ["Pd", "1c", 0.5, 0.5, 0], ["Pd", "2e", 0, 0.5, 0.5], ["Pd", "2h", 0.5, 0.5, 0.3282], ["Pd", "4i", 0, 0.5, 0.1575], ["Ag", "2g", 0, 0, 0.3327]], "relaxed_in": "r²SCAN", "starting_structure": "a calculated one from the Alexandria database"}, "values": {"mean_charges_e": {"Mo": 1.1, "Pd": -0.15, "Ag": 0.14}, "charges_of_unlike_sites_e": {"Pd1": -0.27, "Pd2": -0.07, "Pd3": -0.09, "Pd4": -0.2}, "mean_basin_volumes_Å3": {"Mo": 13.2, "Pd": 15.5, "Ag": 15.1}}, "ground_state": {"method": "r²SCAN", "program": "our DFT code", "energy_above_hull_meV_per_atom": 42, "magnetic_order": "none"}, "run_times": {"this_property": ["Our DFT code, r²SCAN single point with Bader charges (12 atoms, 486 k-points): 92 s on 4 vCPUs (Intel Xeon)."]}}